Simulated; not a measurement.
{"formula": "RhZn5", "space_group": "Immm", "property": "relaxed structure and formation energy", "method": {"name": "r²SCAN", "program": "dft", "known_error": "On alloys and other crystals with few anions or none in our tests, it missed measured formation enthalpies by 0.05 eV per atom and volumes by 1.5% on average. Its competing phases and elements may have used any of our builds. Put on one zero, their energies agreed within 0.13 meV per atom in nine of ten, but about one magnetic run in fifty ended in another state."}, "notes": ["A learned potential took the relaxation's first steps, and DFT finished it. No distortion of lower symmetry was looked for, except any that an order of spins or orbitals brings, so the crystal may be unstable against one.", "The hull is built from a list of measured and predicted phases of these elements, in the same method. Most of those were relaxed by a learned potential and then loosely by DFT, which in a few left the potential's cell as it was.", "In our tests the cohesive energies of 22 transition metals missed by 0.4 eV per atom on average, and a compound carries its elements' errors in proportion.", "The states at the Fermi level are averaged over about 0.1 eV.", "A label such as Zn1 counts that element's sites, in the structure's order.", "The formation energy is relative to fcc Rh and hcp Zn."], "structure": {"cell": {"a": 4.205, "b": 5.232, "c": 7.395}, "sites": [["Rh", "2a", 0, 0, 0], ["Zn", "2d", 0.5, 0, 0.5], ["Zn", "8l", 0, 0.2507, 0.3351]], "relaxed_in": "r²SCAN", "before_relaxation": {"source": "a calculated one from the Alexandria database", "space_group": "Immm", "cell": {"a": 4.232, "b": 5.321, "c": 7.54}, "sites": [["Rh", "2a", 0, 0, 0], ["Zn", "2d", 0.5, 0, 0.5], ["Zn", "8l", 0, 0.2512, 0.3359]]}}, "values": {"formation_energy_eV_per_atom": -0.26, "energy_above_hull_meV_per_atom": 30, "cohesive_energy_eV_per_atom": 2.39, "band_gap_eV": 0.0, "states_at_fermi_level_per_eV_per_atom": 0.2, "unenhanced_sommerfeld_coefficient_mJ_per_K2_per_mol_of_atoms": 0.47, "density_g_per_cm3": 8.77, "volume_Å3_per_atom": 13.56, "magnetic_order": "none", "dimensions_of_bonding": 3, "is_polar": false, "nearest_neighbours_Å": {"Zn–Zn": 2.44, "Rh–Zn": 2.62}, "neighbours": {"Rh": "14 Zn (2 at 2.62, 8 at 2.76 and 4 at 2.80 Å)", "Zn1": "2 Rh at 2.62 Å and 12 Zn (8 at 2.76 and 4 at 2.80 Å)", "Zn2": "8 Zn at 2.44 to 2.80 Å and 3 Rh (2 at 2.76 and 1 at 2.80 Å)"}, "lowest_mixture_of_other_formulas": [{"formula": "Rh2Zn11", "space_group": "I-43m", "share_of_atoms": 0.867, "formation_energy_eV_per_atom": -0.275, "structure_is_from": "the Materials Project"}, {"formula": "RhZn3", "space_group": "I4/mmm", "share_of_atoms": 0.133, "formation_energy_eV_per_atom": -0.386, "structure_is_from": "Alexandria"}], "energy_above_that_mixture_meV_per_atom": 30}, "notes_on_the_results": {"notes": ["No other structure of this formula was found to lie lower.", "No lower state came from starting with parallel or opposed spins."]}, "run_times": {"relaxation_and_ground_state": ["The learned potential PET-MAD, first guess at the structure, which DFT may not use (6 atoms): 11 s on 4 vCPUs (AMD EPYC).", "r²SCAN single point, 7 runs (6 atoms): from 7 s (128 k-points, spin-polarised) to 13 s (576 k-points, spin-polarised, light settings) on 4 vCPUs (AMD EPYC), summing to 71 s.", "r²SCAN single point, 4 runs (12 atoms, spin-polarised, light settings): from 7 s (270 k-points) to 10 s (288 k-points) on 16 vCPUs (AMD EPYC), summing to 35 s.", "r²SCAN relaxation, 2 runs (6 atoms): 8 s (576 k-points, 5 steps) and 9 s (1,152 k-points, 4 steps) on 16 vCPUs (AMD EPYC).", "r²SCAN single point with band energies (6 atoms, 576 k-points, bands at 463 k-points): 8 s on 16 vCPUs (AMD EPYC).", "Together these used 21 vCPU-minutes."]}}